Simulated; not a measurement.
{"formula": "YPt", "space_group": "Pnma", "property": "relaxed structure and ground state", "method": {"name": "r²SCAN", "program": "ABINIT 10.8.3", "in_general": "The crystal is relaxed with density functional theory in ABINIT, a plane-wave PAW code, using r²SCAN, a meta-GGA functional, with spin. DFT starts from a learned potential's guess (PET-MAD or PET-OMat) where that lies near the starting structure, and from the starting structure too where the guess goes far. A few collinear magnetic orders are tried wherever a moment survives, and the relaxation keeps the starting symmetry unless such an order lowers it. All this is at 0 K, for perfectly ordered crystals, without zero-point energy, spin–orbit coupling, a Hubbard U or long-range dispersion forces. ABINIT's PAW files are the JTH set, which was made with PBE."}, "values": {"volume_Å3_per_atom": 22.05, "density_g_per_cm3": 10.69, "formation_energy_eV_per_atom": -1.368, "band_gap_eV": 0.0, "magnetic_order": "none"}, "structure": {"cell": {"a": 7.059, "b": 4.504, "c": 5.55}, "sites": [["Y", "4c", 0.183, 0.25, 0.1411], ["Pt", "4c", 0.0432, 0.25, 0.6541]], "relaxed_in": "r²SCAN", "starting_structure": "a calculated one from the Materials Project", "before_relaxation": {"space_group": "Pnma", "cell": {"a": 7.046, "b": 4.514, "c": 5.552}, "sites": [["Y", "4c", 0.182, 0.25, 0.1396], ["Pt", "4c", 0.0428, 0.25, 0.6529]]}}, "notes_on_the_results": {"notes": ["Relaxed YPt: space group Pnma, 8 atoms in the primitive cell, 22.05 Å³ per atom, 10.69 g/cm³", "Neighbours: Y has 7 Pt at 2.88 to 3.02 Å and 8 Y (4 at 3.70, 2 at 3.73 and 2 at 3.77 Å). Pt has 7 Y at 2.88 to 3.02 Å and 2 Pt at 2.89 Å.", "Formation energy: −1.368 eV per atom, from hcp Y (space group P6_3/mmc, ferromagnetic in r²SCAN, unlike the real metal; the moments lower it by about 40 meV per atom) and fcc Pt (space group Fm-3m).", "Magnetism: no moments. No lower state came from starting with parallel spins.", "Band gap (r²SCAN): none, so it is a metal. The density of states at the Fermi level, averaged over about 0.1 eV, is 0.57 per eV per atom."]}, "run_times": {"this_calculation": ["ABINIT, r²SCAN single point, 4 runs (8 atoms): from 2.1 min (36 k-points, spin-polarised, light settings) to 4.2 min (120 k-points, spin-polarised, light settings) on 16 vCPUs (AMD EPYC), summing to 13 min.", "The learned potential PET-OMat, finite-difference Hessian to precondition DFT's relaxation, 2 runs (8 atoms): 8 to 10 s each on 4 vCPUs (AMD EPYC).", "ABINIT, r²SCAN relaxation, 2 runs (8 atoms, 2 steps): 3.7 min (120 k-points) and 5.8 min (240 k-points) on 16 vCPUs (AMD EPYC).", "ABINIT, r²SCAN single point with band energies (8 atoms, 240 k-points, bands at 150 k-points): 5.4 min on 16 vCPUs (AMD EPYC).", "Together these used 7.4 vCPU-hours."]}}